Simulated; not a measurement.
{"formula": "Cs2IrO2Cl4", "space_group": "I4/mmm", "property": "band gap", "method": {"name": "HSE06, without phonons or spin–orbit coupling", "program": "The DFT code (and the DFT code for the ground state's spin–orbit coupling)", "known_error": "We have no test on such magnets, and in our tests on 44 magnetic insulators of 3d metals HSE06 missed the measured gap by 0.7 eV on average."}, "notes": ["The least direct gap is taken within one spin.", "In our tests on eight semiconductors of Ru or Ir, HSE06's gaps were 0.3 eV wider than measured on average, and r²SCAN's were the nearer in six.", "Spin–orbit coupling, which is left out, may change this gap.", "An atomic sphere holds only a third to three quarters of a 4d or 5d ion's spin.", "Coordinates of k are in the reciprocal axes of the conventional cell.", "The remaining notes are on the crystal's structure and ground state.", "r²SCAN+rVV10 can choose the wrong magnetic order, or give one to a crystal that really has none."], "caution": "The crystal's structure or ground state is in some doubt; see the notes after the results.", "structure": {"cell": {"a": 6.897, "c": 10.204}, "sites": [["Cs", "4d", 0, 0.5, 0.25], ["Ir", "2a", 0, 0, 0], ["O", "4e", 0, 0, 0.1753], ["Cl", "8h", 0.2429, 0.2429, 0]], "relaxed_in": "r²SCAN+rVV10", "starting_structure": "a calculated one from the Alexandria database"}, "values": {"band_gap_eV": 1.67, "gap_type": "indirect, but nearly direct", "valence_top_at": "zone-boundary point k = (0, 0, 1)", "conduction_bottom_at": "zone-boundary point k = (0.5, 0.5, 0)", "least_direct_gap_eV": 1.69, "least_direct_gap_at": "zone-boundary point k = (0.5, 0.5, 0)", "band_gap_with_spin_orbit_eV": null, "sizes_of_the_largest_moments_within_atomic_spheres_μB": {"Ir": 0.3, "O": 0.24}}, "ground_state": {"method": "r²SCAN+rVV10", "program": "The DFT code, and the DFT code for spin–orbit coupling, in r²SCAN's locally collinear form", "energy_above_hull_meV_per_atom": 102, "band_gap_eV": 0.25, "band_gap_with_spin_orbit_eV": 0.3, "magnetic_order": "ferromagnetic", "kind_of_order_is_decided_in_this_method": false}, "notes_on_the_results": {"notes": ["Both edges belong to the majority spin.", "HSE06 with spin–orbit coupling isn't set up here for magnets. The change that the coupling makes in r²SCAN+rVV10 would leave a gap of 1.70 eV, but what it does to this partly filled shell there needn't hold in HSE06.", "The remaining notes are on the crystal's structure and ground state.", "The magnetic order is undecided, since the lowest states are too close to rank with confidence.", "A distortion to a lower symmetry strains the crystal by up to 1.0% and shifts atoms by up to 0.02 Å, which is averaged out in the structure that is given.", "The two runs' gaps are 0.30 eV with the coupling and 0.27 eV without it. The gap with the coupling is given as it stands, so its difference from the ground state's own gap includes the change of PAW data.", "With spin–orbit coupling, Ir's spin density can point many ways within each atom, and r²SCAN has no unique form for that. The run with it takes the locally collinear form, which follows the spin's direction at each point. The gap and Ir's spin can depend strongly on that choice, and on the code. The projected form, which is the DFT code's default and takes only the spin along one axis, tends to give narrower gaps, and the multicollinear form wider ones. None is known to be the most accurate."]}, "run_times": {"this_property": ["HSE06 single point with band energies, 2 runs (9 atoms, 3×3×3 k-mesh, bands at 4 k-points, spin-polarised): 21 to 32 s each on 16 vCPUs (Intel Xeon)."]}}